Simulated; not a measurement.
{"subject": "a clean grain boundary", "material": "Ir (fcc)", "boundary": "Σ19 (116)[1-10] symmetric tilt boundary", "method": "Plane-wave PAW DFT in our DFT code, at 0 K, without vibrations or spin–orbit coupling. The cell is a periodic bicrystal of 84 atoms, with two equivalent boundaries about 13 Å apart. r²SCAN relaxed its atoms (to 0.01 eV/Å, from a shaken start in place of the program's test for saddles) and its third vector, with the other two held at r²SCAN's bulk lattice. The boundary's energy is the bicrystal's excess over the perfect crystal, on the same k-points in the plane. The work of separation is the energy to part one boundary into two faces in the same repeat, so it has no plastic work and no larger reconstruction. The faces are as the cut leaves them, and may keep part of the boundary. r²SCAN relaxed the faces on a coarser mesh, and their energy is on the bicrystal's. The values in PBEsol and RPBE are single points on r²SCAN's structures, scaled evenly to each method's own bulk volume. The bicrystal's mesh has 80 k-points, a Gaussian smearing of 0.15 eV is extrapolated to none, and the smooth cutoff's middle is 570 eV in r²SCAN, 450 eV in PBEsol and 450 eV in RPBE. The search for lower electronic states was on for these energies.", "search": "Potentials only proposed the structures. 4,767 trials, many with annealing, varied the grains' slide and the boundary's number of atoms, in repeats of up to 2 coincidence cells. Most ran on the learned potential NEP89, and the learned potential PET-MAD ranked the best. The first two searches, which were independent, ended on the same energy. r²SCAN relaxed 4 candidates, and this is the lowest that ended soundly, or the simplest within 0.003 J/m² plus 0.7% of it. The cut is the weakest that the potential found among 69 flat and wavy ones, with the two weakest compared in r²SCAN.", "lab_check": "This sort missed its lab check, of clean boundaries in metals. The median of three of our higher-energy boundaries stood for a polycrystal. The energies were measured hot, and ours are at 0 K. Works of separation are unchecked.", "our_tests": "These are of samples from all our crystals. Of 62 boundaries searched again, about three times as long and from other seeds, 4 fell by 3 to 5% in energy and no other by over 1%. In 30, grains 1.7 times as thick changed the energy by 1.3% on average (at most 6.5%), and the excess volume by 0.03 Å (10% of its mean). Relaxing 13 again, with no symmetry and the program's own tolerances and test for saddles, left 12 within 0.5%, while one grain of the other transformed. On six, VASP's r²SCAN was within 3% of our DFT code's in the work of separation, and in the energy within 4%, or 0.003 J/m² for a twin of 0.02.", "doubts": ["Some of these results are doubtful; see the notes after them."], "geometry": {"relation": "The upper grain is the lower one turned by 180° about the boundary's normal.", "disorientation_deg": 26.5, "lower_grain's_directions": {"x": "[1-10]", "y": "[33-1]"}, "r²SCAN_lattice_constants_A": [3.845, 3.845, 3.845], "in_series": ["symmetric tilt about [1-10], at 26.5° (the tilt angle, which is 0° on (001))"]}, "boundary_energy_J_m2": {"r²SCAN": 1.715, "PBEsol": 1.794, "RPBE": 1.541}, "work_of_separation_J_m2": {"r²SCAN": 5.03, "PBEsol": 5.48, "RPBE": 4.14}, "agreement": "The methods agree on the sign of the boundary's energy, and span 15% of r²SCAN's value. The methods agree on the sign of the work of separation, and span 27% of r²SCAN's value.", "r²SCAN_form": {"about": "A bond joins atoms within 3.28 Å. An atom is disturbed if its nearest shells, of twelve or more atoms, lie, as a root mean square, over a tenth of the shortest bond from their places in either grain. A hole's radius is the distance from its middle to the nearest nucleus. Counts are for one boundary.", "excess_volume_A3_per_A2": 0.32, "repeat_in_coincidence_cells": 1, "repeat's_area_A2": 45.6, "the_boundary's_plane_is": "a glide plane", "disturbed_atoms_per_nm2": 52.7, "net_bonds_missing_per_nm2": 13.2, "bonds_cut_in_separation_per_nm2": 50.5, "shortest_distances_A": {"bicrystal": {"Ir–Ir": 2.58}, "bulk": {"Ir–Ir": 2.72}}, "roomiest_hole's_radius_A": {"bicrystal": 2.07, "bulk": 1.92}}, "r²SCAN_sites": {"about": "The 12 most disturbed of the boundary's unlike sites, and then the bulk's.", "columns": ["element", "height_over_the_boundary_A", "in_each_repeat", "bonds", "shortest_bond_A", "mean_bond_A", "voronoi_volume_A3", "bader_charge_e"], "rows": [["Ir", 2.2, 2, 11, 2.7, 2.75, 15.6, 0.03], ["Ir", 0.64, 2, 12, 2.63, 2.74, 14.4, 0.0], ["Ir", 3.25, 2, 12, 2.64, 2.73, 14.3, -0.01], ["Ir", 1.68, 2, 12, 2.65, 2.72, 14.2, -0.02], ["Ir", 0.12, 2, 11, 2.63, 2.7, 14.5, 0.0], ["Ir", 2.1, 2, 11, 2.61, 2.7, 14.6, -0.01], ["Ir", 0.49, 2, 10, 2.63, 2.68, 15.1, 0.0], ["Ir", 4.25, 2, 11, 2.58, 2.68, 14.3, 0.0], ["Ir", 4.92, 2, 11, 2.58, 2.68, 14.3, -0.01], ["Ir", 1.06, 2, 12, 2.69, 2.79, 15.3, -0.03], ["Ir", 2.48, 2, 13, 2.72, 2.85, 15.8, 0.03], ["Ir", 3.33, 2, 12, 2.69, 2.74, 14.6, 0.02], ["Ir", "bulk", null, 12, 2.72, 2.72, 14.2, 0.0]]}, "r²SCAN_other_forms": [{"repeat_in_coincidence_cells": 1, "boundary_energy_J_m2": 1.795, "excess_volume_A3_per_A2": 0.28}, {"repeat_in_coincidence_cells": 1, "boundary_energy_J_m2": 1.824, "excess_volume_A3_per_A2": 0.36}], "r²SCAN_structure": {"about": "The relaxed bicrystal, in Cartesian Å. One boundary lies at z = 13.42, and the other at about 0.", "cell": [[2.719, 0.0, 0.0], [0.0, 16.76, 0.0], [0.0, 0.0, 26.845]], "atoms": ["Ir 1.36 13.07 0.12", "Ir 1.36 15.70 0.49", "Ir 1.36 9.26 0.64", "Ir 1.36 2.51 1.06", "Ir 0.00 11.42 1.68", "Ir 1.36 5.09 2.10", "Ir 0.00 14.14 2.16", "Ir 0.00 7.47 2.20", "Ir 0.00 0.25 2.48", "Ir 1.36 9.69 3.25", "Ir 0.00 3.01 3.33", "Ir 1.36 12.43 3.81", "Ir 1.36 15.21 4.22", "Ir 0.00 5.64 4.25", "Ir 1.36 1.11 4.70", "Ir 0.00 8.13 4.92", "Ir 0.00 10.74 5.41", "Ir 1.36 3.79 5.57", "Ir 0.00 13.45 5.88", "Ir 0.00 16.12 6.37", "Ir 1.36 6.41 6.46", "Ir 0.00 1.97 6.96", "Ir 1.36 9.02 7.06", "Ir 1.36 11.69 7.54", "Ir 0.00 4.59 7.85", "Ir 1.36 14.40 8.01", "Ir 1.36 0.25 8.50", "Ir 0.00 7.27 8.72", "Ir 1.36 2.74 9.17", "Ir 0.00 9.93 9.20", "Ir 0.00 12.71 9.62", "Ir 1.36 5.37 10.09", "Ir 0.00 15.45 10.18", "Ir 1.36 8.13 10.94", "Ir 1.36 0.91 11.23", "Ir 1.36 11.00 11.26", "Ir 0.00 3.29 11.33", "Ir 1.36 13.72 11.74", "Ir 0.00 5.87 12.36", "Ir 0.00 15.88 12.78", "Ir 0.00 9.44 12.93", "Ir 0.00 12.07 13.31", "Ir 1.36 3.69 13.54", "Ir 1.36 1.06 13.92", "Ir 1.36 7.50 14.06", "Ir 1.36 14.25 14.49", "Ir 0.00 5.34 15.10", "Ir 1.36 11.67 15.52", "Ir 0.00 2.62 15.58", "Ir 0.00 9.29 15.62", "Ir 0.00 16.51 15.90", "Ir 1.36 7.07 16.67", "Ir 0.00 13.75 16.76", "Ir 1.36 4.33 17.23", "Ir 1.36 1.55 17.65", "Ir 0.00 11.12 17.67", "Ir 1.36 15.65 18.13", "Ir 0.00 8.63 18.34", "Ir 0.00 6.02 18.83", "Ir 1.36 12.97 19.00", "Ir 0.00 3.31 19.30", "Ir 0.00 0.64 19.79", "Ir 1.36 10.35 19.88", "Ir 0.00 14.79 20.38", "Ir 1.36 7.74 20.48", "Ir 1.36 5.07 20.96", "Ir 0.00 12.17 21.27", "Ir 1.36 2.36 21.44", "Ir 1.36 16.51 21.93", "Ir 0.00 9.49 22.14", "Ir 1.36 14.02 22.59", "Ir 0.00 6.83 22.62", "Ir 0.00 4.05 23.04", "Ir 1.36 11.39 23.51", "Ir 0.00 1.31 23.60", "Ir 1.36 8.63 24.37", "Ir 1.36 15.85 24.65", "Ir 1.36 5.76 24.68", "Ir 0.00 13.47 24.75", "Ir 1.36 3.04 25.17", "Ir 0.00 10.89 25.78", "Ir 0.00 0.88 26.21", "Ir 0.00 7.32 26.35", "Ir 0.00 4.69 26.73"]}, "notes_on_the_results": {"doubts": ["The grains are distorted even in their middles (an atom's neighbours lie up to 0.18 Å from their places), so the two boundaries interact. ", "Its other forms may differ from it only in their grains' thickness."]}, "run_times": ["search for the boundary's low forms, on the learned potential NEP89 (in LAMMPS) and the learned potential PET-MAD, 4 runs: 878 to 1,248 s each on 16 vCPUs (AMD EPYC, Intel Xeon).", "r²SCAN relaxation of the bulk, in our DFT code (1 atoms): 14 s on 16 vCPUs (AMD EPYC).", "r²SCAN relaxation of one form of the boundary, with single points of it and of the perfect crystal, in our DFT code, 4 runs (84 to 90 atoms): 567 to 686 s each on 16 vCPUs (AMD EPYC).", "r²SCAN single points of the bicrystal and the perfect crystal, in our DFT code, 2 runs (43 to 45 atoms): 2,177 to 2,691 s each on 16 vCPUs (AMD EPYC).", "search for the weakest cut, on the learned potential PET-MAD (84 atoms): 107 s on 16 vCPUs (AMD EPYC).", "r²SCAN relaxation and single point of the cleaved cell, in our DFT code, 2 runs (84 atoms): 2,559 to 2,560 s each on 16 vCPUs (AMD EPYC).", "PBEsol relaxation of the bulk, in our DFT code (1 atoms): 16 s on 16 vCPUs (AMD EPYC).", "PBEsol single points of the bicrystal and the perfect crystal, in our DFT code (43 atoms): 662 s on 16 vCPUs (AMD EPYC).", "PBEsol single point of the cleaved cell, in our DFT code (84 atoms): 559 s on 16 vCPUs (AMD EPYC).", "RPBE relaxation of the bulk, in our DFT code (1 atoms): 12 s on 16 vCPUs (AMD EPYC).", "RPBE single points of the bicrystal and the perfect crystal, in our DFT code (43 atoms): 852 s on 16 vCPUs (AMD EPYC).", "RPBE single point of the cleaved cell, in our DFT code (84 atoms): 712 s on 16 vCPUs (AMD EPYC).", "r²SCAN single points of the bicrystal and the perfect crystal, in our DFT code, in which at least one calculation stopped for want of memory: 1,267 s on 16 vCPUs (AMD EPYC).", "r²SCAN single points of the bicrystal and the perfect crystal, in our DFT code (84 atoms): 2,276 s on 32 vCPUs (AMD EPYC)."]}